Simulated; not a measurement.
{"formula": "La3AgIn", "space_group": "Cmcm", "property": "Bader charges", "method": {"name": "r²SCAN, with Bader's analysis of the density", "program": "our DFT code", "known_error": "In our tests on over 100 crystals, our DFT code's and VASP's mean charges of an element differed by 0.01 e in the median, and by about 0.3 e at most, in perchlorates, where our DFT code's match a calculation with all the electrons."}, "notes": ["Sites are numbered by element in the order of the structure's list, and are given only where an element's atoms differ by 0.05 e or more.", "A Bader charge is not an oxidation state: in a salt it's usually smaller, and in an alloy it also counts how the atoms share the space.", "Our own script averages the atoms' charges, and gives any maximum of the density on a bond between two like atoms of a non-metal or metalloid to those atoms.", "The remaining notes are on the crystal's structure and ground state.", "r²SCAN can give a metal moments that are too large, or that the real one lacks, and can choose the wrong order."], "caution": "Some of these results are doubtful; see the notes after them.", "structure": {"cell": {"a": 5.629, "b": 20.113, "c": 5.579}, "sites": [["La", "4c", 0, 0.0616, 0.25], ["La", "4c", 0, 0.2494, 0.25], ["La", "4c", 0, 0.4345, 0.25], ["Ag", "4c", 0, 0.6488, 0.25], ["In", "4c", 0, 0.8466, 0.25]], "relaxed_in": "r²SCAN", "starting_structure": "a calculated one from the Alexandria database"}, "values": {"mean_charges_e": null}, "ground_state": {"method": "r²SCAN", "program": "our DFT code", "energy_above_hull_meV_per_atom": 44, "magnetic_order": "ferrimagnetic", "kind_of_order_is_decided_in_this_method": false}, "notes_on_the_results": {"notes": ["A run for this analysis departs from the ground state's: a moment differs by 0.17 μB. So one of the two isn't converged, or they are in different states. For that reason its figures, which follow, don't count as the crystal's values.", "Bader charges, in e, as each element's mean: La +0.89, Ag −1.20 and In −1.48.", "Where an element's atoms differ, their charges by site are: La1 +0.69, La2 +1.21 and La3 +0.78.", "The atoms' regions have mean volumes, in Å³, of: La 29.6, Ag 31.9 and In 37.2.", "The remaining notes are on the crystal's structure and ground state.", "The magnetic order is undecided, since the lowest states are too close to rank with confidence.", "In its magnetic order, a distortion shifts atoms by up to 0.03 Å, which is averaged out in the structure that is given."]}, "run_times": {"this_property": ["Our DFT code, r²SCAN single point with Bader charges (20 atoms, 192 k-points, spin-polarised): 9.6 min on 16 vCPUs (AMD EPYC)."]}}